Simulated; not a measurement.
{"reaction": "InMe3(C2H4) → InMe3 + C2H4", "what": "Loss of C2H4 from (ethylene)trimethylindium as a neutral molecule, in the gas", "ligands": {"Me": "methyl", "C2H4": "ethylene"}, "about": "Each species is calculated as one uncharged molecule in vacuum, in its lowest form found, whatever its form in a real solid, liquid or vapour. Molecules are chosen to fill series, and some have never been made.", "series": ["Loss of C2H4 from MMe3(C2H4) as a neutral molecule, in the gas", "Loss of L from InMe3L as a neutral molecule, in the gas", "Loss of C2H4 from In(C2H4)Z3 as a neutral molecule, in the gas"], "method": {"program": "The DFT code, in Gaussian basis sets, with all electrons and scalar relativity (X2C).", "structures": "Shapes, conformers and spins were searched with the learned potential OrbMol-v2. The lowest few of each spin were then relaxed in PBE0-D3(BJ), which also gave the harmonic vibrations. That used x2c-TZVPPall on C and H, and the energies' basis on other atoms.", "energies": "Single points on those structures, each with a search for lower electronic states, in x2c-TZVPPall (quadruple zeta from K on) with added diffuse functions, and with no counterpoise correction. Open shells are unrestricted, and so is a singlet where that lowers it. Each species has the spin that is lowest in ωB97M-V, which is the main method. ωB97M(2) is a double hybrid.", "CCSD(T)": "On restricted Hartree–Fock orbitals, in x2c-TZVPPall, plus MP2's change on going to x2c-QZVPPall with added diffuse functions. Hf to Hg instead have cc-pwCVTZ-PP and cc-pwCVQZ-PP, with core potentials. The valence is correlated, with any shells just under it, and the rest is frozen. It isn't extrapolated to a complete basis.", "thermal_terms": "An ideal gas at 1 bar, of rigid rotors with PBE0-D3(BJ)'s unscaled harmonic vibrations. The entropy of modes under about 100 cm⁻¹ is damped by Grimme's formula. Only one conformer counts, so entropies and free energies of floppy molecules are rough. All the methods share these terms, and the spin–orbit shift.", "charges_and_bond_orders": "Intrinsic charges and spin populations come from the DFT code's own form of intrinsic atomic orbitals, and bond orders are Wiberg–Mayer indices in similar orbitals.", "spin_orbit_coupling": "Its shift is that of self-consistent two-component PBE0, in a triple-zeta basis with spin–orbit core potentials on heavy atoms. A light degenerate radical has its first-order lowering instead, and a free F, Cl or Br atom has its hydride's shift plus that lowering (an atom's from the DFT code's built-in PBE atom)."}, "check_against_measurements": "On 25 measured binding enthalpies of neutral ligands (mostly CO on transition metals, and amines and ethers on group 13), ωB97M-V is off by a mean of 13 kJ/mol (12%), and misses the marks that were set beforehand. Its changes between like molecules are 52% off, and 23 of the 27 clear ones have the right sign. The other methods' mean errors are PBE0-D3(BJ) 14% (a miss), r²SCAN-D4 17% (a miss), ωB97M(2) 27% (a miss), CCSD(T) 9.9% on 18. CCSD(T)'s leaves out 2 cases with a free Cu atom or opposed spins, withheld by a rule made after this check showed that such values can be far off.", "check_of_the_search": "Of 139 random reactions that were searched again, with 2.5 times the effort and other random starts, 0 of 263 species and 2 of 32 saddles came out over 4 kJ/mol lower. The largest fall in a barrier was 41 kJ/mol (13%). The reaction enthalpies moved by a mean of 0.1 kJ/mol (0.04%). That leaves out 1 whose repeat hadn't ended.", "products_less_reactants": {"enthalpy_at_298_K_kJ_per_mol": {"ωB97M-V": 27.2, "PBE0-D3(BJ)": 26.6, "r²SCAN-D4": 28.8, "ωB97M(2)": 26.6, "CCSD(T)": 26.6}, "agreement": "The 5 values agree on its sign. They span 2 kJ/mol, or 8% of ωB97M-V's.", "its_parts_kJ_per_mol": {"ωB97M-V electronic energy": 33.1, "spin–orbit shift": -0.1, "PBE0-D3(BJ) zero-point energy": -5.6, "heating to 298 K": -0.2}, "PBE0-D3(BJ)_entropy_at_298_K_J_per_mol_K": 123, "ωB97M-V_Gibbs_energy_at_1_bar_kJ_per_mol": {"298 K": -9, "500 K": -35, "700 K": -60}, "D3(BJ)_dispersion's_part_of_PBE0's_value_kJ_per_mol": 13.1}, "the_broken_bond_in_PBE0-D3(BJ)": {"ligand": "C2H4", "binds": "not bonded to the centre", "distances_Å": {"In–C": [2.926, 2.926]}, "sum_of_those_bonds'_orders": 0.19, "ligand's_intrinsic_charge_e": 0.1, "ligand's_Bader_charge_e": 0.05, "electronic_energy_to_part_the_unrelaxed_fragments_kJ_per_mol": 36, "their_relaxation_afterwards_kJ_per_mol": {"the rest": -3, "the ligand": 0}}, "ceilings_on_the_rate": {"method": "A rough ceiling, as no path was searched: the equilibrium constant, times the rate at which the two products would rejoin if every collision of hard spheres 5 Å across did so, and at most kT/h. A barrier to rejoining, a change of spin or the need to line up makes the real rate lower, perhaps by powers of ten. It's the forward rate alone, in the high-pressure limit, so a small molecule at a reactor's pressure can be far slower, and a surface far faster. The rates aren't checked against measurements, and an error of 10 kJ/mol changes one 8-fold at 300 °C. The methods share their entropies, whose error can be tenfold too, and isn't in the spread.", "200 °C": "In every method it's at the cap that kT/h sets, 10^13.0 per s, so the energies don't limit it.", "300 °C": "In every method it's at the cap that kT/h sets, 10^13.1 per s, so the energies don't limit it.", "400 °C": "In every method it's at the cap that kT/h sets, 10^13.1 per s, so the energies don't limit it."}, "species": [{"species": "InMe3(C2H4)", "name": "(ethylene)trimethylindium", "formula": "C5H13In", "spin": "singlet", "starts_relaxed": {"by the learned potential": 48, "by DFT, until clearly higher": 3}, "in_PBE0-D3(BJ)": {"bonds_to_the_centre": [{"ligand": "Me", "count": 3, "distances_Å": {"In–C": 2.17}, "bond_order": 0.84, "relaxed_force_constant_N_per_m": 182, "ligand's_intrinsic_charge_e": -0.35}, {"ligand": "C2H4", "count": 1, "binds": "not bonded to the centre", "distances_Å": {"In–C": [2.926, 2.926]}, "sum_of_those_bonds'_orders": 0.19, "ligand's_intrinsic_charge_e": 0.1}], "angles_degrees": {"C–In–C": [119, 121]}, "centre's_charge_e": {"intrinsic": 0.95, "Bader": 1.24}, "dipole_moment_D": 1.63, "highest_filled_level_eV": -6.77, "orbital_gap_eV": 5.95, "zero_point_energy_kJ_per_mol": 416.1, "entropy_at_298_K_J_per_mol_K": 475, "strongest_harmonic_infrared_bands_[cm⁻¹,km/mol]": [[498, 87], [707, 100], [726, 101], [1007, 129], [3046, 67]], "atoms_Å": "In 0.000 0.000 0.000; C 0.052 2.165 -0.144; H -0.884 2.548 -0.556; H 0.876 2.503 -0.774; H 0.181 2.606 0.846; C 1.804 -1.171 -0.296; H 2.488 -0.687 -0.994; H 1.564 -2.168 -0.670; H 2.324 -1.290 0.657; C -1.732 -0.965 0.890; H -2.655 -0.437 0.647; H -1.821 -2.002 0.564; H -1.623 -0.965 1.977; C -1.527 -0.392 -2.465; C -0.288 -0.186 -2.906; H -1.912 -1.390 -2.295; H -2.205 0.432 -2.275; H 0.088 0.813 -3.089; H 0.386 -1.010 -3.110"}}, {"species": "InMe3", "name": "trimethylindium (TMIn)", "formula": "C3H9In", "spin": "singlet", "starts_relaxed": {"by the learned potential": 16, "by DFT, until clearly higher": 1}, "in_PBE0-D3(BJ)": {"bonds_to_the_centre": [{"ligand": "Me", "count": 3, "distances_Å": {"In–C": 2.163}, "bond_order": 0.84, "relaxed_force_constant_N_per_m": 185, "ligand's_intrinsic_charge_e": -0.34}], "angles_degrees": {"C–In–C": [119, 120, 121]}, "centre's_charge_e": {"intrinsic": 1.01, "Bader": 1.24}, "dipole_moment_D": 0.01, "highest_filled_level_eV": -7.01, "orbital_gap_eV": 6.14, "zero_point_energy_kJ_per_mol": 276.3, "entropy_at_298_K_J_per_mol_K": 379, "strongest_harmonic_infrared_bands_[cm⁻¹,km/mol]": [[504, 98], [710, 58], [732, 129], [3048, 50], [3151, 37]], "atoms_Å": "In 0.000 0.000 0.000; C -2.082 -0.588 -0.001; H -2.201 -1.500 0.588; H -2.418 -0.807 -1.016; H -2.722 0.183 0.427; C 0.680 1.683 1.179; H -0.148 2.204 1.658; H 1.224 2.389 0.549; H 1.369 1.337 1.953; C 1.444 -1.121 -1.160; H 2.089 -1.691 -0.488; H 0.962 -1.818 -1.846; H 2.083 -0.446 -1.732"}}, {"species": "C2H4", "name": "ethylene", "formula": "C2H4", "smiles": "C=C", "spin": "singlet"}], "notes_on_the_results": {"remarks": ["In the lowest form found, C2H4 is only loosely held, over 1.3 times the sum of the covalent radii from the centre."]}, "run_times": ["search over shapes, conformers and spins, with the learned potential OrbMol-v2, 3 runs (6 to 19 atoms): 14 to 195 s each on 4 vCPUs (AMD EPYC).", "PBE0-D3(BJ) relaxations and vibrations, in the DFT code (19 atoms): 178 s on 8 vCPUs (AMD EPYC).", "single points in four functionals, with PBE0's charges and bond orders, in the DFT code (19 atoms): 125 s on 8 vCPUs (AMD EPYC).", "PBE0-D3(BJ) relaxations and vibrations, in the DFT code, 2 runs (6 to 13 atoms): 10 to 58 s each on 4 vCPUs (AMD EPYC).", "single points in four functionals, with PBE0's charges and bond orders, in the DFT code, 2 runs (6 to 13 atoms): 17 to 92 s each on 4 vCPUs (AMD EPYC).", "PBE0 single points without and with spin–orbit coupling, in the DFT code (19 atoms): 13 s on 8 vCPUs (AMD EPYC).", "CCSD(T) in a triple-zeta basis, and MP2 in a quadruple-zeta one, in the DFT code, 2 runs (13 to 19 atoms): 23 to 256 s each on 16 vCPUs (AMD EPYC).", "PBE0 single points without and with spin–orbit coupling, in the DFT code, 2 runs (6 to 13 atoms): 3 to 5 s each on 4 vCPUs (AMD EPYC).", "CCSD(T) in a triple-zeta basis, and MP2 in a quadruple-zeta one, in the DFT code (6 atoms): 5 s on 4 vCPUs (AMD EPYC).", "PBE0-D3(BJ) single points of the two unrelaxed fragments, in the DFT code (13 atoms): 13 s on 4 vCPUs (AMD EPYC)."]}